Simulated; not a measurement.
{"formula": "Zn2Ge2As3P", "space_group": "C2", "property": "point defect", "of": {"defect": "Al on Zn's site"}, "method": {"name": "HSE06 supercell at one k-point, with the atoms held where r²SCAN left them after a search in PBEsol, and corrected for its size", "program": "VASP 6.6.1, with our DFT code for the band gap and the permittivities, and pydefect 0.10.1 for the correction", "known_error": "Twenty donors' levels were 0.13 eV from measured ones on average, but the eight deeper than 0.1 eV were 0.3 off and the worst 1.2."}, "notes": ["Charges from +1 to −1 were calculated, in a supercell of 48 atoms whose images lie 10.5 Å apart. There, at one mean-value k-point, away from Γ, VASP relaxed eight defect structures with PBEsol, and then, with r²SCAN, the best at each charge that the defect held. A relaxation stops, often at its first step in the second functional, once it is predicted to gain under 4 meV more in the first or 8 meV in the second, and that gain is counted. One that runs out of steps may have up to 50 meV left. The size correction (after Kumagai and Oba) uses a static permittivity of 14.0 to 14.5 by axis.", "A DX centre isn't ruled out, since the search has missed that deep state of charge −1 in other such donors. Only the nearest neighbours are listed, so longer bonds may be left out.", "A shallow level's depth isn't the hybrid's own, since the model takes its mass and permittivity from the study in r²SCAN."], "caution": "Some of these results are doubtful; see the notes after them.", "values": {"host_band_gap_eV": 1.35, "stable_charges": [1, 0], "transition_levels": [{"charges": "+1/0", "above_valence_band_eV": 1.35, "below_conduction_band_eV": 0.0, "kind": "shallow donor"}]}, "structure": {"cell": {"a": 12.393, "b": 5.625, "c": 5.605, "beta": 116.63}, "sites": [["Zn", "4c", 0.1208, 0, 0.8612], ["Ge", "4c", 0.1236, 0.4862, 0.3786], ["As", "2a", 0, 0.7392, 0], ["As", "4c", 0.2499, 0.2404, 0.2488], ["P", "2b", 0, 0.2484, 0.5]], "relaxed_in": "r²SCAN", "starting_structure": "a calculated one from the Open Quantum Materials Database"}, "ground_state": {"method": "r²SCAN", "program": "our DFT code", "energy_above_hull_meV_per_atom": 3, "magnetic_order": "none"}, "notes_on_the_results": {"notes": ["VASP then ran HSE06 on two of the defect's structures and on the perfect cell, with the atoms held. Those are the states that were stable in r²SCAN or might become so, and the hybrid hasn't tested any other charge. The valence-band top is the perfect cell's highest level, moved by r²SCAN's step from its k-point to the true top, and the gap of 1.4 eV is HSE06's by our DFT code.", "As the Fermi level rises through the gap, the defect's charge goes from +1 to 0. (+1/0) is shallow: no deeper state of its electron was found, and a hydrogen-like model with a calculated band mass of 0.089 free-electron masses binds it by under 0.01 eV. No negative state was found to be stable in the gap.", "Counting from the valence-band top, the study from r²SCAN's energies, in the same gap, has (+1/0) shallow, under 0.01 eV from the conduction-band bottom by a hydrogen-like model.", "At a charge of +1, it has 1 P at 2.40 Å and 3 As at 2.48 Å, where Zn had 1 P at 2.36 Å and 3 As at 2.45 Å.", "In HSE06 some of the charge is in a band at a charge of 0, so that state is left out.", "These further numbers aren't settled. A state at a charge of 0 isn't counted, since some of the charge is in a band. If it is counted, then by HSE06's own states, at +1 and 0, (+1/0) lies 0.36 eV inside the conduction band. The energy of so spread an electron depends on the cell. At its one k-point, the perfect crystal's lowest empty level lies 0.77 eV above the conduction-band bottom, and the electron gains up to 0.12 eV by exchange with itself.", "The remaining notes are on the crystal's structure and ground state.", "At its size, the gap in r²SCAN is typically 20 to 40% too narrow, by our tests, and can be under half the real one."]}, "run_times": {"this_property": ["Our DFT code, r²SCAN single point (8 atoms, 48 k-points): 7 s on 4 vCPUs (AMD EPYC).", "Our DFT code, HSE06 single point with band energies (8 atoms, 5×5×5 k-mesh, bands at 3 k-points): 2.2 min on 16 vCPUs (AMD EPYC).", "Our DFT code, r²SCAN single point with band energies (8 atoms, 5×5×5 k-mesh, bands at 4 k-points): 10 s on 4 vCPUs (AMD EPYC).", "Our DFT code, r²SCAN DFPT Γ-point phonons, permittivity and Born charges with their ground state (8 atoms, 128 k-points, 432-point k-mesh for the density and further k-points of its own for the field's response): 2.5 min on 16 vCPUs (AMD EPYC).", "pydefect, finite-size charge corrections, 8 runs: 2 to 3 s each on 4 vCPUs (AMD EPYC), summing to 21 s.", "Its runs, timed or not, include those on the perfect crystal, and the semilocal search for the defect's structures."]}}